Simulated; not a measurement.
{"formula": "Cs3VO2(SO4)2", "space_group": "P2/c", "property": "band gap", "method": {"name": "HSE06, without phonons or spin–orbit coupling, but for the values that name the coupling", "program": "dft"}, "notes": ["Coordinates of k are in the reciprocal axes of the conventional cell."], "structure": {"cell": {"a": 12.153, "b": 8.791, "c": 12.681, "beta": 110.1}, "sites": [["Cs", "2e", 0, 0.1164, 0.25], ["Cs", "2f", 0.5, 0.3144, 0.25], ["Cs", "4g", 0.0127, 0.2858, 0.9523], ["Cs", "4g", 0.3817, 0.151, 0.8554], ["V", "4g", 0.3229, 0.3231, 0.4746], ["S", "4g", 0.1835, 0.4859, 0.2983], ["S", "4g", 0.238, 0.0252, 0.5611], ["O", "4g", 0.1338, 0.4133, 0.1893], ["O", "4g", 0.1524, 0.397, 0.3876], ["O", "4g", 0.1582, 0.001, 0.1239], ["O", "4g", 0.1511, 0.355, 0.7973], ["O", "4g", 0.191, 0.039, 0.9475], ["O", "4g", 0.2401, 0.2009, 0.5492], ["O", "4g", 0.3157, 0.4675, 0.3459], ["O", "4g", 0.3576, 0.0252, 0.1222], ["O", "4g", 0.3961, 0.1921, 0.4374], ["O", "4g", 0.4109, 0.4154, 0.5797]], "relaxed_in": "r²SCAN", "starting_structure": "a calculated one from the Materials Cloud three-dimensional crystals database, as copied in the data set Massive Atomic Diversity"}, "values": {"band_gap_eV": 4.86, "gap_type": "direct", "valence_top_at": "zone-boundary point k = (0, 0.5, 0)", "conduction_bottom_at": "zone-boundary point k = (0, 0.5, 0)", "least_direct_gap_eV": 4.86, "band_gap_with_spin_orbit_eV": 4.86}, "ground_state": {"method": "r²SCAN", "program": "dft", "energy_above_hull_meV_per_atom": 6, "band_gap_eV": 3.46, "magnetic_order": "none"}, "notes_on_the_results": {"notes": ["Spin–orbit coupling doesn't change the gap in r²SCAN on this structure, and so is taken not to change HSE06's."], "on_the_method": {"known_error": "In our tests on 35 oxides of early transition metals to which it gave over 4 eV, HSE06's gap was always wider than the measured one, mostly an edge of absorption, by 1.0 eV on average."}}, "run_times": {"this_property": ["HSE06 single point with band energies (64 atoms, 6 k-points, bands at 8 k-points): 2.6 min on 32 vCPUs (Intel Xeon).", "r²SCAN+SOC single point with band energies (64 atoms, 12 k-points, with a search for the band edges over many further k-points): 63 s on 16 vCPUs (AMD EPYC).", "Together these used 1.7 vCPU-hours.", "Of these, the runs added for a study of the band edges with spin–orbit coupling (methods run: r²SCAN+SOC) used 17 vCPU-minutes.", "A calculation may also rest on runs that weren't added for it."]}}